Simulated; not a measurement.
{"formula": "Ti0.75Hf0.25Si", "space_group": "Pnma", "property": "random alloy", "of": {"alloy": "Ti1-xHfxSi", "x": 0.25}, "method": {"name": "r²SCAN on a special quasirandom cell of 64 atoms, at 0 K and without the entropy of mixing", "program": "The DFT code, and icet 4.0 for the arrangement", "known_error": "We have no test on such alloys, and in our tests on eight alloys of two metals, the mixing energy missed the measured or fitted one by 17 meV per atom on average, and by 48 in Cu–Au."}, "notes": ["Neither end member was found to have moments, and the cell was calculated without spin.", "The distances are means over each shared site's 7 nearest atoms.", "The formation energy is relative to ω-Ti (lower in r²SCAN than its usual form), hcp Hf and diamond Si."], "values": {"mixing_energy_meV_per_atom": 17.1, "interaction_parameter_eV_per_shared_site": 0.182, "formation_energy_eV_per_atom": -0.794, "density_g_per_cm3": 5.88, "volume_Å3_per_atom": 15.34, "volume_above_vegards_law_percent": 0.5, "mean_nearest_neighbour_distances_Å": {"Ti–Si": 2.64, "Hf–Si": 2.69}}, "structure": {"cell": {"a": 6.615, "b": 3.667, "c": 5.06}, "sites": [[{"Ti": 0.75, "Hf": 0.25}, "4c", 0.1757, 0.25, 0.1274], ["Si", "4c", 0.0439, 0.25, 0.6431]], "relaxed_in": "r²SCAN", "starting_structure": "one between the relaxed TiSi and HfSi, both begun in the structure of TiSi, which is a calculated one from the Materials Project"}, "ground_state": {"method": "r²SCAN", "program": "dft", "energy_above_hull_meV_per_atom": 20}, "notes_on_the_results": {"notes": ["The mixing energy takes the end members on the cell's own k-points, and would be 17.3 meV per atom with them on their usual meshes. In our tests on small cells of metals, the k-points left errors of up to 4 meV per atom in the mixing energy.", "The structure is the supercell's average, in TiSi's symmetry, and the atoms lie up to 0.10 Å from its sites. A learned potential took the relaxation's first steps, and DFT finished it.", "The TiSi₂ on the hull lies 23 meV per atom below its usual form, which is in space group Fddd (COD 1532210).", "Another structure of this formula, one from OQMD in space group Pm, lies 3 meV per atom below the crystal, which counts as a tie, and has nearly the same volume."]}, "run_times": {"this_property": ["r²SCAN single point, 12 runs (8 atoms): from 8 s (240 k-points, spin-polarised, light settings) to 44 s (960 k-points) on 4 vCPUs, summing to 3.0 min.", "r²SCAN single point (64 atoms, 120 k-points): 3.4 min on 16 vCPUs (AMD EPYC).", "r²SCAN relaxation, 2 runs (8 atoms): 14 s (320 k-points, 6 steps) and 27 s (700 k-points, 4 steps) on 4 vCPUs (Intel Xeon 6975P-C).", "r²SCAN relaxation, 3 runs: from 7 s (8 atoms, 280 k-points, 6 steps) to 2.4 min (64 atoms, 48 k-points, 4 steps) on 16 vCPUs (AMD EPYC), summing to 2.6 min.", "r²SCAN single point with band energies, 6 runs (8 atoms): from 7 s (336 k-points, bands at 51 k-points) to 26 s (360 k-points, bands at 970 k-points) on 4 vCPUs, summing to 87 s.", "r²SCAN single point with band energies, 2 runs (8 atoms, 336 k-points): 8 s (bands at 290 k-points) and 14 s (bands at 880 k-points) on 16 vCPUs (AMD EPYC).", "The learned potential PET-MAD, first guess at the structure, which DFT may not use (8 atoms): 13 s on 4 vCPUs (AMD EPYC).", "The learned potential PET-MAD, relaxations of the shaken end members, with the choice of their supercell, 2 runs: 24 s (64 atoms) and 32 s (96 atoms) on 4 vCPUs (AMD EPYC).", "HSE06 single point with band energies, 2 runs (8 atoms, bands at 8 k-points): 67 s (128 k-points) and 1.8 min (120 k-points) on 16 vCPUs (AMD EPYC).", "icet and the learned potential PET-MAD, search for a special quasirandom structure, and its relaxation to start DFT from (64 atoms): 32 s on 4 vCPUs (AMD EPYC).", "Together these used 2.9 vCPU-hours.", "Its runs, timed or not, include those on its pure end members."]}}